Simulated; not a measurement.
{"formula": "Ba2Cr2Ti4O13", "space_group": "C2/m", "property": "magnetic ordering temperature, exchange couplings and magnons", "method": {"name": "r²SCAN+U (U = 1 eV on Cr and 1.4 eV on Ti) fit to collinear orders' energies, with a classical Monte Carlo", "program": "The DFT code and UppASD 6.0.2", "known_error": "On oxides and fluorides with a U it was mostly too low, and came within a quarter of the measured ordering temperature for 7 of 9 in our first test but only 1 of 11 in a second, where it gave 0.1 to 2 times the measured one, and it was far too high for a ferromagnetic iodide."}, "notes": ["These values belong to the calculated collinear order, which may well not be the real one, and another order would have others.", "The couplings are from the energies of collinear orders, with the relaxed crystal held. 12 runs were made, in cells of up to 42 atoms. The k-meshes have 24 to 48 points.", "The Curie–Weiss temperature is much rougher than an ordering temperature, and can have the wrong sign where couplings compete.", "A coupling's neighbours are the number of such pairs that an atom of its first site has, on average.", "With the same couplings, quantum spins S would have mean-field and Curie–Weiss temperatures (S + 1)/S times as large as these classical ones.", "With a U the couplings and magnons may still be too strong. Classical spins order too low, which can hide that in the temperature.", "The remaining notes are on the crystal's structure and ground state.", "In our tests on oxides, the gap in r²SCAN with a U missed measured ones by 0.5 eV on average, and was about as often too wide as too narrow.", "r²SCAN+U can choose the wrong magnetic order, or give one to a crystal that really has none."], "caution": "Some of these results are doubtful; see the notes after them.", "values": {"neel_temperature_K": null, "mean_field_temperature_K": null, "curie_weiss_temperature_K": -38, "model_keeps_the_order": null, "magnon_bandwidth_meV": null, "mean_spins_with_what_they_induce_μB": {"Cr": 3.0}, "chief_couplings": [{"pair": "Cr–Cr", "distance_Å": 3.91, "neighbours": 2, "spins": "opposed", "J_meV": -3.78}, {"pair": "Cr–Cr", "distance_Å": 4.8, "neighbours": 2, "spins": "half opposed", "J_meV": -1.39}, {"pair": "Cr–Cr", "distance_Å": 5.16, "neighbours": 2, "spins": "half opposed", "J_meV": 0.27}]}, "structure": {"cell": {"a": 14.934, "b": 3.912, "c": 9.143, "beta": 98.17}, "sites": [["Ba", "4i", 0.4472, 0, 0.228], ["Cr", "4i", 0.2437, 0, 0.7592], ["Ti", "4i", 0.1245, 0, 0.0876], ["Ti", "4i", 0.1665, 0, 0.4364], ["O", "2a", 0, 0, 0], ["O", "4i", 0.0686, 0, 0.3009], ["O", "4i", 0.1297, 0, 0.6176], ["O", "4i", 0.1697, 0, 0.9169], ["O", "4i", 0.2385, 0, 0.2441], ["O", "4i", 0.3009, 0, 0.5715], ["O", "4i", 0.3666, 0, 0.8841]], "relaxed_in": "r²SCAN+U (U = 1 eV on Cr and 1.4 eV on Ti)", "starting_structure": "a calculated one from the Materials Project"}, "ground_state": {"method": "r²SCAN+U", "program": "dft", "energy_above_hull_meV_per_atom": 1, "magnetic_order": "antiferromagnetic"}, "notes_on_the_results": {"notes": ["They are fitted to E = −Σ J e·e over pairs of unit vectors, so a positive J favours parallel spins. There are 4 couplings, out to 7.7 Å, which take in those of longer bonds. Of the couplings, 1 is too small to tell from none, and taken as none. The fit has no separate term for 2 bonds within that reach. The fit misses the energies by 0.06 meV per spin, where those energies span 9.2 meV per spin.", "All of one atom's couplings add up to: Cr +7.57 meV. In such a sum each counts as positive where it favours this order. In the model, parallel spins lie 8.7 meV per spin above this order, with the structure held.", "Cooled in UppASD, the model ends in a spiral or canted state, 0.09 meV per spin below this order. That gain is 2.3% of the cooled state's energy. In that state the Cr–Cr pairs at 4.80 Å that are parallel in this order have a mean cosine of −0.12, and the Cr–Cr pairs at 4.80 Å that are opposed in this order have a mean cosine of −0.12. The gain is under twice what the fit misses its own energies by, so it doesn't show which state is really lower.", "In a classical Monte Carlo (UppASD) the cooled state orders at 2.9 K, against 30 K in mean field. Since that state isn't the collinear order that was calculated, neither of its temperatures is given as a value. In two directions or three the order has next to no stiffness against a slow twist, since its couplings are weak there, or cancel. The Monte Carlo's figure then rests on what little holds the order together, and on the shape of the sample that was simulated, so it isn't given as a value. Whether and where the real crystal orders would also depend on quantum fluctuations and on the anisotropy, which is left out."]}, "run_times": {"this_property": ["r²SCAN+U single point, 12 runs (spin-polarised): from 12 s (21 atoms, 48 k-points) to 31 s (42 atoms, 3×3×3 k-mesh) on 16 vCPUs (AMD EPYC), summing to 3.8 min.", "UppASD, classical Heisenberg Monte Carlo temperature scan with the model's ground state (4 spins and 12 couplings per cell, supercells of some thousands of spins): 35 s on 16 vCPUs (Intel Xeon).", "Together these used 69 vCPU-minutes."]}}